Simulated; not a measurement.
{"material": "amorphous Si₇₄Mg₁₈B₈ oxynitride with 15% N", "nominal_atomic_percent": {"B": 3.01, "Mg": 6.78, "N": 9.35, "O": 52.99, "Si": 27.86}, "how_its_cells_were_made": "The learned potential PET-MAD-S 1.6 cooled 6 melts of about 97 atoms (starting temperature 4000 to 4500 K) at 110 to 120 K/ps, with its pressure corrected to DFT's, to 45% of their starting temperature, and then to 300 K in a few ps. VASP, in r²SCAN+rVV10 without spin, then relaxed each glass's atoms and volume at 0 K. Springs kept the hot anions from pairing. So fast a quench leaves more disorder than a real glass has, and the composition may really crystallise or unmix.", "caution": "Some of these results are doubtful; see the notes after them.", "cell": "Number 5 of 6. One cell's values scatter about the glass's.", "atoms_in_the_cell": {"B": 3, "Mg": 7, "N": 9, "O": 52, "Si": 27}, "structure": {"method": "A learned potential's quench, last relaxed in r²SCAN+rVV10 by our DFT code.", "cubic_cell_side_angstrom": 10.823, "positions_angstrom": {"B": [[8.92, 7.16, 6.34], [0.87, 0.72, 10.38], [0.68, 10.19, 5.27]], "Mg": [[5.62, 7.5, 3.5], [4.2, 8.25, 7.64], [8.44, 0.75, 10.67], [3.99, 9.49, 1.88], [3.59, 7.04, 10.33], [7.87, 1.11, 7.76], [6.11, 5.48, 0.2]], "N": [[1.19, 8.97, 4.58], [10.25, 10.46, 4.63], [8.68, 9.52, 0.66], [5.37, 5.47, 3.95], [10.53, 0.63, 0.13], [8.38, 8.36, 6.86], [5.75, 9.5, 7.32], [5.0, 2.01, 2.53], [0.95, 4.73, 7.66]], "O": [[8.47, 6.59, 5.17], [1.75, 6.96, 9.21], [8.96, 1.97, 5.13], [8.77, 4.33, 7.84], [6.04, 1.46, 7.62], [3.57, 4.25, 8.13], [7.88, 10.76, 6.08], [0.56, 8.86, 10.58], [3.12, 1.33, 4.53], [6.6, 7.36, 0.4], [2.1, 2.52, 6.7], [5.47, 5.18, 6.58], [10.35, 5.69, 9.61], [7.67, 1.77, 1.33], [1.31, 0.15, 6.14], [1.66, 4.87, 2.15], [3.59, 8.19, 3.38], [5.32, 2.46, 0.18], [2.02, 0.59, 9.82], [10.72, 8.79, 8.11], [3.48, 8.85, 0.15], [8.07, 2.33, 9.3], [4.63, 6.58, 8.73], [7.94, 4.02, 3.99], [5.07, 3.01, 5.07], [3.09, 4.71, 5.61], [0.33, 9.67, 2.07], [10.49, 3.26, 3.32], [2.56, 9.25, 8.76], [9.15, 6.86, 0.84], [10.15, 4.43, 1.06], [6.64, 8.85, 4.78], [4.59, 10.78, 9.32], [7.9, 0.02, 3.5], [8.47, 7.86, 9.41], [7.56, 6.35, 2.88], [3.61, 0.34, 0.85], [3.27, 7.8, 6.03], [9.42, 8.22, 3.39], [3.95, 5.46, 0.67], [5.52, 0.37, 4.52], [1.8, 4.65, 10.33], [6.54, 4.2, 1.79], [10.26, 5.81, 3.3], [10.1, 4.2, 5.65], [5.79, 9.36, 2.5], [9.93, 6.5, 6.98], [3.72, 0.41, 6.93], [2.84, 2.9, 1.02], [6.18, 4.44, 8.98], [8.68, 10.46, 8.7], [8.05, 4.8, 10.39]], "Si": [[4.96, 5.12, 8.1], [1.13, 8.52, 9.11], [8.97, 6.72, 3.64], [5.11, 0.2, 7.77], [4.68, 1.73, 4.17], [6.79, 4.93, 3.26], [7.06, 9.3, 6.34], [10.11, 4.9, 7.08], [0.09, 4.57, 2.46], [6.45, 10.14, 3.71], [10.65, 9.24, 3.51], [7.77, 3.87, 9.05], [4.72, 4.62, 5.23], [8.08, 8.01, 0.19], [1.05, 5.47, 9.19], [9.35, 3.38, 4.48], [10.32, 9.8, 0.65], [2.41, 4.07, 6.97], [6.34, 2.54, 1.49], [9.43, 5.49, 0.09], [2.7, 8.27, 4.68], [2.65, 4.5, 0.88], [8.78, 0.41, 4.8], [3.28, 10.25, 10.09], [2.6, 1.13, 6.08], [9.07, 8.93, 8.36], [4.08, 1.87, 1.09]]}}, "density": {"method": "The volume that VASP's r²SCAN+rVV10 gave after the learned potential's quench.", "known_error": "It was 4% from the measured density (root mean square) in 45 oxide glasses and dense films.", "g_per_cm3": 2.51}, "thermal_conductivity": {"method": "Calculated by the harmonic theory of Allen and Feldman, in r²SCAN+rVV10 without spin, by our plane-wave PAW DFT code. That relaxed the cell's atoms again at its volume, to 0.003 eV/Å, and found its force constants by perturbation theory, at 500 eV and Γ. They were interpolated to 4×4×4 wavevectors, with the long-ranged forces of the Born charges. A mode's diffusivity sums its couplings to the others by the heat flux, and we gave that sum's delta function a Gaussian's standard deviation of 1.6 meV, which is four spacings of the lower half of the modes. The modes have Bose–Einstein statistics, and the structure is frozen at every temperature. Anharmonicity, the long free paths of sound waves, any electrons' heat and a film's interfaces are left out.", "known_error": "It usually reads low, and it failed its check on films. For about 55 bulk oxide glasses at room temperature, it gave a median 0.8 of the measured value, and 0.65 to 1.1 for eight in ten. About a quarter of those were measured as diffusivities, which we multiplied by our own heat capacities. For 19 oxide and nitride films the median was 0.8 too, but that range was 0.5 to 1.6, and it predicted the changes between one laboratory's films no better than assuming none. In–Zn and In–Ga–Zn oxides read 0.45 to 0.75, and no oxide of Hf or Zr could be checked. Other temperatures are nearly unchecked, and the cold values can be much lower still, as Si₃N₄'s was at 100 K.", "at_300_k_w_per_m_k": 0.963, "along_x_y_and_z_at_300_k_w_per_m_k": [0.991, 0.956, 0.942], "by_temperature_w_per_m_k": {"100 K": 0.442, "150 K": 0.641, "200 K": 0.784, "250 K": 0.887, "300 K": 0.963, "400 K": 1.07, "500 K": 1.13, "600 K": 1.17}}, "dielectric_response": {"method": "Perturbation theory in r²SCAN+rVV10 by our DFT code, on a shifted 2×2×2 mesh, with the ions' part from the harmonic modes at Γ. One soft mode can dominate that part in a cell.", "known_error": "These weren't themselves checked against measurements. In 356 oxide cells both constants were a median 2% above those of a method in VASP, whose static constant erred by about 25% against measured oxides. That one was 1.6 to 1.8 times too high for five of nine films with much La or Zr, and only 0.4 to 0.6 of the four highest measured constants, those of Nb₂O₅, SrTa₂O₆, LaLuO₃ and a bismuth borate.", "electronic_dielectric_constant": 2.54, "static_dielectric_constant": 5.43, "mean_born_charges_e": {"B": 1.9, "Mg": 2.06, "N": -1.95, "O": -1.69, "Si": 3.17}}, "notes_on_the_results": {"caution": ["In this cell, as last relaxed in r²SCAN+rVV10 by our DFT code, boron has only two neighbours within 2 Å at 1 of 3 sites. The learned potential's fast quench often leaves such atoms, which a real glass needn't have. In r²SCAN+rVV10, cells with them typically have a harmonic mode at 1,800 to 2,100 cm⁻¹, which cells without them lack."]}, "run_times": ["r²SCAN+rVV10 relaxation, perturbation theory with a field and Allen–Feldman sums in our DFT code (98 atoms): 460 s on 16 vCPUs (AMD EPYC)."]}